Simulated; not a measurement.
{"material": "amorphous SiO₂/largely crystalline HfO₂ with an oxide layer of 75% Ta and 25% Pr", "family": "dipole layers between amorphous silica and largely crystalline hafnia", "design": {"dopant": "Pr", "codopant": "Ta", "share": 75}, "added_cations_1e14_per_cm2": {"Pr": 1.81, "Ta": 5.44}, "method": "Learned potentials made this structure. NEP89 quenched the two films, and PET-MAD relaxed them, and then, with every mass set to 25 u, melted the middle of the stack at 5000 K, held it at 3200 K for 4.5 ps, cooled it to 1400 K in 9 ps and then to 100 K, and relaxed it. r²SCAN in our DFT code at 500 eV (PAW, Γ point, dipole correction) then relaxed it for up to 12 steps, towards 0.12 eV/Å. Atoms tagged 0 stayed where the potentials put them, and those tagged 2 moved as one body. The undoped stacks' and crystalline oxides' values were calculated beforehand in our DFT code, with the same PAW files. A threshold shift is the vacuum step of a blank, which is the same stack with a layer of HfO₂, less this stack's. The learned potential is poor for open 4f shells, so it melted La in place of Pr, and only the DFT relaxation tells the two apart. There Pr is trivalent, with its 4f electrons held in the core, so their levels are left out of the gap.", "check_against_measurements": "This method missed its check: for six elements, differences between mean shifts were 0.32 V off, where 0.25 was allowed and predicting no change gives 0.44. That supports a large change's direction, and not its size. The other quantities are unchecked. No measured shift was compared for Pr.", "limits": "There is no silicon channel, gate metal or fixed charge, and the layer was put at the interface by hand. The potentials have no explicit long-range electrostatics. PET-MAD's energies favour large dipoles more than r²SCAN's do, so it probably exaggerates differences between layers. The slab's free faces can set its gap. The melt's height is fixed by an assumed volume for each oxide, which the added thickness mostly repeats.", "note": "This is one small glass. Its step scatters from glass to glass by 0.6 to 1.2 V, depending on the layer, so only the mean of many is a prediction. A state's shares are as our DFT code divides it among the atoms, and another division would give other shares.", "caution": "Some of these results are doubtful; see the notes after them.", "zero_of_the_shifts": "The blank only adds HfO₂ to HfO₂, which should shift nothing, yet its vacuum step lies 0.26 ± 0.05 V from that of the stack with no layer, for an unknown cause. So the zero of these shifts is unsure by about that much, and those from the blank were mostly more negative than the measured ones. This layer's mean shift is negative from the blank and positive from the stack with no layer, so the calculation doesn't show which way it moves a threshold.", "threshold_shift_of_all_cells_V": {"mean": -0.26, "standard_error": 0.074, "cells": 127, "mean_from_the_stack_with_no_layer": 0.009}, "r2SCAN": {"vacuum_step_hafnia_less_silica_eV": -1.482, "slab_gap_eV": 3.724, "highest_filled_state_shares": {"O": 0.95, "Si": 0.03, "Hf": 0.0, "Pr": 0.01, "Ta": 0.0}, "lowest_empty_state_shares": {"O": 0.36, "Si": 0.0, "Hf": 0.07, "Pr": 0.0, "Ta": 0.56}, "threshold_shift_V": -0.359, "largest_force_left_eV_per_angstrom": 0.101, "dopants": {"Pr": {"effective_coordination_number": 4.86, "oxygen_bond_angstrom": 2.397, "share_of_its_oxygens_on_Si": 0.33, "share_of_its_oxygens_on_Hf": 0.56}, "Ta": {"effective_coordination_number": 4.89, "oxygen_bond_angstrom": 1.936, "share_of_its_oxygens_on_Si": 0.12, "share_of_its_oxygens_on_Hf": 0.65}}, "Si_O_Si_bridges": 45, "oxygens_on_one_Si": 6, "O_O_bonds": 0}, "structure_from_the_learned_potentials": {"cell_angstrom": [10.5, 10.5, 30.0], "elements": "O Si O Si O O Si Si O Si O Si O O O O Si O O O O Si Si O O O Si O O O O O Si O O O O Si O O O O Si O O Si Si Si O O O Si O O Si O O O O O O Si Si O O O O O Si Si Si Si O Hf O O Hf O O O Hf Hf O O O Hf O Hf O Hf O O Hf O O O O Hf O O O O O Hf Hf O O Hf Hf O O Hf Hf O Hf O O Hf O O O O O O O O Hf O Hf O Hf O O O O O O Hf O O O Hf Hf Hf Pr O O Ta O Ta O O O Ta Ta O O O O O Pr O O O O O O Ta O Ta", "tags": "00111000011111000101011110011001010101110110101111110011011000000000001111222222211212111121222212111111212122222222212111122221112212121111211111111111111111111111111111", "positions_angstrom": [[10.264, 2.8, 5.54], [2.263, 7.018, 7.084], [4.401, 5.779, 12.716], [6.46, 0.986, 12.415], [4.272, 7.559, 10.813], [3.798, 2.827, 8.329], [10.419, 5.594, 7.58], [8.931, 3.667, 6.049], [3.517, 6.931, 6.081], [5.056, 7.183, 12.22], [5.407, 1.882, 9.927], [4.092, 2.825, 9.877], [7.715, 4.325, 11.793], [3.761, 10.446, 10.517], [2.628, 7.058, 8.665], [5.298, 7.05, 7.905], [6.586, 6.3, 8.497], [4.907, 10.136, 16.893], [7.691, 7.498, 8.562], [8.842, 6.505, 10.699], [1.378, 5.684, 6.901], [10.072, 3.41, 14.186], [2.54, 0.844, 11.235], [9.099, 2.638, 10.083], [9.956, 3.378, 12.554], [4.754, 1.205, 6.388], [3.985, 2.627, 6.725], [6.282, 10.388, 11.175], [1.128, 2.954, 14.494], [5.816, 10.239, 8.358], [1.142, 0.468, 6.17], [1.059, 0.211, 11.01], [9.658, 3.0, 8.61], [2.542, 1.214, 12.829], [2.437, 2.69, 6.176], [2.716, 3.85, 12.731], [10.167, 6.987, 8.356], [7.459, 5.812, 11.2], [4.328, 4.225, 10.604], [5.424, 2.162, 12.714], [7.506, 3.908, 5.262], [1.637, 8.29, 10.661], [5.306, 0.259, 9.922], [3.308, 9.922, 7.48], [3.342, 10.008, 14.777], [5.055, 7.336, 6.318], [0.689, 9.453, 10.059], [9.076, 7.514, 9.436], [6.472, 5.628, 9.935], [7.928, 1.684, 12.209], [9.642, 8.922, 10.024], [3.423, 4.892, 11.772], [1.452, 8.335, 6.576], [1.031, 9.946, 8.577], [2.755, 7.209, 10.261], [2.707, 2.255, 10.489], [5.306, 8.948, 6.094], [2.344, 5.835, 11.021], [4.817, 8.365, 13.278], [5.923, 6.235, 5.452], [10.247, 4.506, 8.762], [1.723, 9.815, 7.155], [6.281, 4.722, 6.024], [6.855, 5.044, 7.513], [4.933, 3.802, 6.096], [8.547, 2.899, 7.432], [9.44, 5.187, 6.359], [0.447, 2.175, 8.025], [0.943, 2.064, 6.455], [4.836, 10.209, 7.053], [2.544, 2.59, 13.699], [8.68, 2.99, 11.62], [0.787, 7.696, 20.883], [2.402, 2.873, 16.725], [0.714, 6.248, 24.674], [0.708, 8.689, 24.736], [9.463, 2.301, 24.313], [2.459, 6.297, 22.715], [4.209, 6.246, 24.672], [2.46, 1.049, 22.731], [2.459, 7.543, 24.304], [4.22, 3.65, 19.397], [5.712, 5.138, 15.744], [9.46, 9.022, 22.922], [2.498, 4.953, 19.147], [5.962, 2.301, 24.313], [2.864, 10.021, 19.939], [4.138, 8.87, 18.724], [5.541, 10.252, 19.366], [2.478, 6.43, 20.59], [5.957, 6.301, 22.715], [2.256, 2.539, 18.868], [0.712, 4.884, 23.197], [2.46, 3.767, 22.916], [7.711, 8.69, 24.737], [0.711, 3.446, 24.732], [9.427, 5.304, 19.072], [9.46, 7.545, 24.306], [8.972, 2.451, 14.832], [7.629, 7.599, 20.881], [4.216, 7.663, 20.477], [9.061, 2.806, 19.654], [10.391, 0.415, 18.869], [9.5, 6.737, 20.6], [4.21, 10.136, 23.213], [0.673, 10.354, 21.139], [9.463, 6.297, 22.718], [0.616, 3.852, 19.434], [7.712, 10.137, 23.216], [5.962, 3.772, 22.918], [7.712, 1.004, 24.69], [2.461, 2.299, 24.314], [0.71, 10.136, 23.214], [9.464, 3.767, 22.914], [7.714, 4.884, 23.195], [0.714, 1.002, 24.69], [4.209, 8.688, 24.734], [9.586, 1.097, 20.612], [4.212, 1.002, 24.689], [4.03, 2.35, 20.79], [4.279, 5.126, 21.017], [2.189, 7.51, 18.864], [7.975, 10.413, 21.014], [5.962, 9.026, 22.926], [7.714, 3.446, 24.728], [5.961, 1.053, 22.731], [5.96, 7.544, 24.304], [0.338, 3.587, 17.38], [7.501, 9.229, 19.472], [4.371, 2.51, 17.591], [4.21, 4.883, 23.197], [2.46, 9.022, 22.923], [7.579, 4.998, 20.928], [9.461, 1.048, 22.732], [0.433, 6.392, 17.252], [7.709, 6.249, 24.668], [6.307, 2.613, 19.23], [2.371, 1.327, 20.615], [0.677, 5.194, 21.022], [2.666, 4.889, 16.364], [4.21, 3.444, 24.73], [6.124, 6.592, 16.892], [0.892, 9.169, 19.398], [5.92, 6.505, 20.54], [6.022, 3.206, 14.746], [6.731, 1.639, 16.301], [10.427, 9.743, 15.652], [2.333, 6.595, 16.975], [9.435, 8.376, 19.253], [5.164, 9.478, 14.771], [2.069, 7.758, 15.573], [8.074, 3.936, 17.369], [1.528, 1.154, 16.32], [1.747, 9.768, 15.87], [5.849, 1.054, 17.812], [9.834, 4.852, 14.967], [3.565, 2.587, 14.96], [2.189, 9.493, 17.653], [6.384, 0.088, 13.838], [5.913, 5.186, 18.869], [9.404, 1.148, 16.67], [0.697, 2.456, 20.904], [7.692, 0.234, 18.122], [4.156, 7.227, 17.354], [6.118, 8.156, 15.637], [8.162, 6.518, 16.826], [6.164, 7.816, 18.78], [7.615, 3.984, 19.206], [6.658, 6.864, 12.144], [9.512, 5.252, 16.817]]}, "structure_after_r2SCAN": {"cell_angstrom": [10.5, 10.5, 30.0], "elements": "O Si O Si O O Si Si O Si O Si O O O O Si O O O O Si Si O O O Si O O O O O Si O O O O Si O O O O Si O O Si Si Si O O O Si O O Si O O O O O O Si Si O O O O O Si Si Si Si O Hf O O Hf O O O Hf Hf O O O Hf O Hf O Hf O O Hf O O O O Hf O O O O O Hf Hf O O Hf Hf O O Hf Hf O Hf O O Hf O O O O O O O O Hf O Hf O Hf O O O O O O Hf O O O Hf Hf Hf Pr O O Ta O Ta O O O Ta Ta O O O O O Pr O O O O O O Ta O Ta", "tags": "00111000011111000101011110011001010101110110101111110011011000000000001111222222211212111121222212111111212122222222212111122221112212121111211111111111111111111111111111", "positions_angstrom": [[10.264, 2.8, 5.54], [2.263, 7.018, 7.084], [4.26, 5.673, 12.792], [6.549, 0.824, 12.383], [4.235, 7.406, 10.854], [3.798, 2.827, 8.329], [10.419, 5.594, 7.58], [8.931, 3.667, 6.049], [3.517, 6.931, 6.081], [5.031, 6.983, 12.239], [5.375, 1.813, 9.968], [4.069, 2.758, 9.881], [7.831, 4.197, 11.715], [3.766, 10.306, 10.41], [2.628, 7.058, 8.665], [5.298, 7.05, 7.905], [6.586, 6.3, 8.497], [5.1, 9.448, 16.983], [7.691, 7.498, 8.562], [8.819, 6.465, 10.689], [1.378, 5.684, 6.901], [10.181, 2.917, 14.181], [2.58, 0.693, 11.158], [9.158, 2.544, 10.057], [10.01, 3.096, 12.575], [4.754, 1.205, 6.388], [3.985, 2.627, 6.725], [6.28, 10.276, 11.131], [1.226, 2.403, 14.455], [5.816, 10.239, 8.358], [1.142, 0.468, 6.17], [1.075, 0.107, 11.024], [9.658, 3.0, 8.61], [2.762, 0.959, 12.75], [2.437, 2.69, 6.176], [2.696, 3.642, 12.777], [10.167, 6.987, 8.356], [7.478, 5.677, 11.174], [4.298, 4.121, 10.678], [5.586, 2.016, 12.822], [7.506, 3.908, 5.262], [1.594, 8.18, 10.651], [5.307, 0.191, 9.902], [3.308, 9.922, 7.48], [3.623, 9.724, 14.844], [5.055, 7.336, 6.318], [0.685, 9.38, 10.044], [9.068, 7.487, 9.443], [6.48, 5.565, 9.908], [8.007, 1.494, 12.105], [9.628, 8.895, 10.024], [3.343, 4.753, 11.829], [1.452, 8.335, 6.576], [1.031, 9.946, 8.577], [2.717, 7.088, 10.277], [2.689, 2.13, 10.45], [5.306, 8.948, 6.094], [2.288, 5.695, 11.016], [4.921, 8.18, 13.298], [5.923, 6.235, 5.452], [10.247, 4.506, 8.762], [1.723, 9.815, 7.155], [6.281, 4.722, 6.024], [6.855, 5.044, 7.513], [4.933, 3.802, 6.096], [8.547, 2.899, 7.432], [9.44, 5.187, 6.359], [0.447, 2.175, 8.025], [0.943, 2.064, 6.455], [4.836, 10.209, 7.053], [2.66, 2.296, 13.654], [8.738, 2.836, 11.596], [1.167, 6.892, 20.737], [2.593, 2.29, 16.711], [1.102, 5.435, 24.597], [1.097, 7.876, 24.659], [9.851, 1.488, 24.236], [2.848, 5.484, 22.638], [4.597, 5.433, 24.596], [2.849, 0.236, 22.654], [2.848, 6.73, 24.228], [4.563, 2.908, 19.326], [6.135, 4.708, 15.576], [9.848, 8.209, 22.845], [2.841, 4.124, 19.178], [6.35, 1.488, 24.236], [3.157, 9.307, 19.592], [4.532, 8.067, 18.668], [5.933, 9.445, 19.387], [2.853, 5.659, 20.512], [6.345, 5.488, 22.638], [2.54, 1.756, 18.789], [1.101, 4.071, 23.12], [2.848, 2.954, 22.839], [8.099, 7.876, 24.66], [1.099, 2.633, 24.655], [9.776, 4.577, 19.015], [9.848, 6.732, 24.229], [9.123, 1.916, 14.822], [7.956, 6.822, 20.82], [4.602, 6.897, 20.465], [9.422, 2.032, 19.575], [10.652, -0.381, 18.785], [9.845, 5.957, 20.564], [4.599, 9.323, 23.136], [1.06, 9.557, 21.035], [9.851, 5.484, 22.642], [0.944, 3.078, 19.417], [8.1, 9.324, 23.139], [6.35, 2.959, 22.841], [8.1, 0.191, 24.613], [2.849, 1.486, 24.237], [1.099, 9.323, 23.137], [9.852, 2.954, 22.837], [8.102, 4.07, 23.118], [1.102, 0.189, 24.613], [4.597, 7.875, 24.657], [9.953, 0.316, 20.536], [4.6, 0.189, 24.612], [4.394, 1.521, 20.648], [4.637, 4.344, 20.983], [2.716, 6.761, 18.76], [8.362, 9.607, 20.942], [6.35, 8.213, 22.849], [8.102, 2.633, 24.651], [6.349, 0.24, 22.654], [6.348, 6.731, 24.228], [0.662, 2.995, 17.34], [7.861, 8.422, 19.423], [4.727, 1.919, 17.465], [4.598, 4.07, 23.12], [2.848, 8.209, 22.846], [8.014, 4.237, 20.872], [9.85, 0.235, 22.656], [0.748, 5.898, 17.195], [8.097, 5.436, 24.591], [6.712, 1.786, 19.162], [2.712, 0.536, 20.496], [1.016, 4.414, 20.97], [2.89, 4.414, 16.365], [4.598, 2.632, 24.653], [6.492, 6.248, 16.581], [1.184, 8.372, 19.252], [6.268, 5.702, 20.498], [6.079, 2.569, 15.025], [6.977, 0.762, 16.254], [10.634, 9.342, 15.203], [2.605, 6.193, 16.712], [9.756, 7.558, 19.189], [5.449, 9.199, 14.777], [2.325, 7.236, 15.182], [8.395, 3.295, 17.315], [1.762, 0.526, 16.35], [1.911, 9.195, 15.617], [6.21, 0.282, 17.872], [10.042, 4.331, 15.01], [3.677, 2.219, 14.915], [2.03, 8.507, 17.342], [6.535, -0.144, 13.749], [6.234, 4.316, 18.933], [9.654, 0.487, 16.547], [1.056, 1.661, 20.864], [8.009, -0.585, 18.03], [4.491, 6.756, 17.023], [6.571, 7.84, 15.41], [8.482, 5.98, 16.857], [6.486, 7.007, 18.661], [7.961, 3.231, 19.14], [6.616, 6.611, 12.175], [9.826, 4.715, 16.853]]}, "notes_on_the_results": {"known_limit": "Where our DFT code holds a lanthanide's 4f shell in the core, it uses pslibrary's PAW files with an added f projector. That projector was set by agreement with VASP, so a repeat in VASP isn't wholly independent. "}, "run_times": ["melt and quench of 2 cells with the learned potential PET-MAD, 64 runs (170 atoms): 3,091 to 5,997 s each on 4 vCPUs (AMD EPYC, Intel Xeon).", "r²SCAN relaxation in our DFT code, 128 runs (170 atoms): 136 to 836 s each on 16 vCPUs (AMD EPYC, Intel Xeon).", "HSE06 single point in our DFT code, 4 runs (170 atoms): 491 to 578 s each on 16 vCPUs (AMD EPYC)."]}